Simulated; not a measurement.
{"series": "Guests put into the same voids of amorphous NbN, in which only the guest changes", "guest": "Be", "host": "amorphous NbN", "what": "One extra Be atom, put in turn into each cell's roomiest void and the roomiest that lies 4.5 Å or more from that, and the lowest way that was found out of the place in which it comes to rest. That can be the site of a host atom, which it has pushed away. These are single hops, often uphill or with neighbours moving too, and not a path across the film.", "method": "Plane-wave PAW DFT in our DFT code, in neutral cells at the host's own lattice, with a Gaussian smearing of 0.1 eV and no vibrational terms. r²SCAN relaxed the atoms to about 0.025 eV/Å, and ran climbing-image elastic bands to 0.06, at the one k-point (¼, ¼, ¼) and without the program's default test that a top has only one unstable direction. Its energies are single points with a search for lower electronic states, on a shifted 2×2×2 mesh, with a smooth cutoff centred on 510 eV, and are extrapolated to no smearing. PBEsol and RPBE have the same structures, scaled to the host's volume in that functional, with no relaxation or search of their own, so a very low barrier can come out negative. They start from r²SCAN's state, or for a foreign guest from V to Ni afresh, with a moment on it.", "search": "The learned potential PET-MAD-S 1.6 let the guest fall, up to six times, to any lower state that it found within 2 Å or behind a barrier under 0.3 eV. It then pulled it in up to 16 directions until it rested in a well 2 Å or more away, and relaxed up to six of those paths. r²SCAN ran up to four of the lowest. From r²SCAN's start, another learned potential then made bands to up to 32 points around the guest, and r²SCAN ran up to three of the lowest. Where r²SCAN met a lower start, both searches proposed again from there, for up to six rounds in all. r²SCAN's lowest band from the last start that moves the guest 1.8 Å or more is given, with any that ends in a well preferred. In 1 of the voids a like guest's result pointed to a much lower path or site, so its path, or its whole structure with this guest in its place, was tried too, with more rounds from any lower start. ", "definitions": "The solution energy is the cell's with the guest, less the host's and that of an atom of the guest's element. Where the host relaxed to a lower state once the guest was taken out, that state is the reference (host_settled_by_eV). The barrier is the path's top over its start, and the top over the element is the sum of those two. Any settling of the glass along the path counts in its top and end. An element's reference is its crystal, relaxed in each functional: hexagonal close-packed Be. A rate is (kT/h) exp(−barrier/kT), with that prefactor assumed, for a guest that is already at the start. It ignores the hop back, and so is no rate of diffusion. Neighbours lie within 0.45 Å of the sum of the two covalent radii. Charges and volumes are Bader's, and are null where the program warned of unstable basins at or beside the guest, and for Be, whose charges proved erratic. Moments are Hirshfeld's, and in a host that is otherwise no magnet a small one on the cell alone may be an artefact. atoms_near lists those within 3.6 Å of the guest, by their x, y and z from it in Å. band is at the one k-point, and gives each image's distance of the guest from its start in Å, and its energy in eV. Of the other bands, an unfinished one was usually stopped as too high, so its top is no saddle, and one to no well ends under 0.05 eV below its top. band's_warnings are the program's own codes. estimated_change_at_a_relaxed_volume_eV comes from the pressures and the bulk modulus, and isn't included in any value.", "lab_check": "This missed its check. It rests on three loose measurements of Cu's activation energy, with a mark of 25% on average. The last probably includes the energy of solution, and our mean top over the element is 58% under it. We found no value that we could use for amorphous Ta–N, Ta–Si–N, Ti–Si–N, W–N or a carbide. In 32 scored cases in metallic glasses the same barrier was on average 53% off, and too low in all. So these single hops' barriers and rates shouldn't be taken for those of long-range diffusion. No solution energy was checked.", "known_errors": "Sites differ, so in nitrides and carbides a case's mean solution energy has a standard error of about 0.24 eV (34% of its typical size), and its mean barrier one of 0.23 eV (18%). In other hosts those are 0.16 eV (26%) and 0.18 eV (16%). A missed path leaves a barrier too high, and a missed site leaves a solution energy too high and usually its barrier too low. A settling of the glass that no run exposed counts as binding, and leaves a solution energy too low. The later rounds of the search lowered the first round's top by over 0.1 eV in 161 of 791 voids. In 5% of hops the motion across the top is chiefly the host's, so the barrier of the guest's own step may differ. In 15 cases, a search twice as hard from another seed moved 90 solution energies by a mean of 0.24 eV (31% of their mean size): 22 down and 14 up by over 0.1 eV, and at worst by 2.0. It moved 88 barriers by a mean of 0.29 eV (22% of their mean size): 22 down and 24 up by over 0.1 eV, and at worst by 2.5. It moved those 15 cases' mean barriers by a mean of 0.16 eV (12% of their mean size). Going from the one k-point to the mesh moved 1309 barriers of voids and vacancies by a mean of 0.05 eV (5% of their mean size), and a 3×3×3 mesh then moved 16 voids' barriers by a mean of 0.02 eV (1% of their mean size). VASP's r²SCAN, on the same structures, differed from 23 barriers by a mean of 0.005 eV (0.5% of their mean size). The test of a top's order left 13 voids' barriers unchanged, 12 of them in metallic glasses. Three more, in trial cells of nitrides, gave no comparison, as the repeat found a lower start. No larger cell was tried.", "the_host": {"cells": "3 periodic cells with no surface, chosen from four or five for a low energy and no strong Bragg peak, though so small a cell can be partly ordered or demixed. Learned potentials quenched them from the melt (NEP89, under 1 GPa, at about 100 K/ps; PET-MAD-S 1.6 at about 200 K/ps), with springs to keep hot anions from pairing. The learned PET-MAD-S 1.6 annealed each briefly and kept whichever of 500 or more local disturbances, swaps of unlike atoms among them, lowered it, and r²SCAN relaxed it to about zero stress. Such a glass can still settle further, and a deposited film can be more porous, less pure or crystalline.", "atoms_in_a_cell": {"N": 56, "Nb": 56}, "in_r²SCAN_without_spin": {"density_g_cm3": 7.47, "one_cell's_rough_bulk_modulus_GPa": 240, "states_at_the_Fermi_level_per_eV_and_atom": 0.36, "mean_Bader_charges_e": {"N": -1.64, "Nb": 1.64}}}, "over_the_voids": {"solution_energy_eV": {"count": 6, "mean": {"r²SCAN": -0.46, "PBEsol": -0.52, "RPBE": -0.33}, "r²SCAN's_standard_error": 0.14, "methods'_agreement_beyond_0.05_eV": {"on_each_member's_sign": {"agree": 5, "disagree": 1}, "on_each_pair's_order": {"agree": 10, "disagree": 0, "too_close_to_tell": 5}}}, "barrier_eV": {"count": 6, "mean": {"r²SCAN": 1.46, "PBEsol": 1.41, "RPBE": 1.3}, "r²SCAN's_range": [0.82, 2.28], "r²SCAN's_standard_error": 0.26, "methods'_agreement_beyond_0.05_eV": {"on_each_member's_sign": {"agree": 6, "disagree": 0}, "on_each_pair's_order": {"agree": 12, "disagree": 2, "too_close_to_tell": 1}}}, "top_over_the_element_eV": {"count": 6, "mean": {"r²SCAN": 0.99, "PBEsol": 0.88, "RPBE": 0.97}, "r²SCAN's_range": [1.84], "r²SCAN's_standard_error": 0.29, "methods'_agreement_beyond_0.05_eV": {"on_each_member's_sign": {"agree": 6, "disagree": 0}, "on_each_pair's_order": {"agree": 12, "disagree": 0, "too_close_to_tell": 3}}}}, "voids": [{"cell": 1, "solution_energy_eV": {"r²SCAN": -0.44, "PBEsol": -0.54, "RPBE": -0.28}, "barrier_eV": {"r²SCAN": 2.28, "PBEsol": 2.4, "RPBE": 2.11}, "top_over_the_element_eV": {"r²SCAN": 1.84, "PBEsol": 1.86, "RPBE": 1.82}, "end_over_start_eV": {"r²SCAN": 1.8, "PBEsol": 1.88, "RPBE": 1.61}, "log10_of_the_hop's_rate_per_s": {"100 °C": {"r²SCAN": -17.9, "PBEsol": -19.5, "RPBE": -15.6, "spread": 3.9}, "400 °C": {"r²SCAN": -3.9, "PBEsol": -4.8, "RPBE": -2.6, "spread": 2.2}}, "in_r²SCAN": {"start's_distance_from_the_void_Å": 0.7, "at_the_start": {"neighbours": {"N": {"count": 2, "shortest_Å": 1.62, "mean_Å": 1.63}, "Nb": {"count": 8, "shortest_Å": 2.56, "mean_Å": 2.76}}, "charge_e": null, "moment_μB": 0.0, "atoms_near": "N -0.50 1.44 -0.54; N 0.91 0.01 1.36; N -2.42 -0.61 -0.21; Nb 2.54 -0.35 0.02; Nb 1.04 1.05 -2.17; Nb 0.98 2.30 1.05; Nb -1.74 0.34 -2.06; Nb -2.24 1.32 0.82; N -0.10 -2.80 -0.28; Nb 0.84 -1.89 -1.92; N 2.34 1.64 -0.50; Nb 1.00 -2.42 1.35; Nb -0.50 0.03 2.93; N -0.75 2.08 2.20; N 2.44 -0.46 -2.18; Nb -1.91 -2.53 -1.05; N -0.65 -2.08 2.55; N -1.11 -1.67 -2.80"}, "host_atoms_displaced_over_1_Å_at_the_start": {}, "rise_in_the_cell's_pressure_on_insertion_GPa": 0.32, "estimated_change_at_a_relaxed_volume_eV": {"solution_energy": 0.0, "barrier": -0.05}, "at_the_top": {"neighbours": {"N": {"count": 4, "shortest_Å": 1.56, "mean_Å": 1.76}, "Nb": {"count": 6, "shortest_Å": 2.2, "mean_Å": 2.6}}, "charge_e": null, "moment_μB": 0.0}, "moving_most_across_the_top": "the guest", "at_the_end": {"neighbours": {"N": {"count": 3, "shortest_Å": 1.56, "mean_Å": 1.61}, "Nb": {"count": 5, "shortest_Å": 2.23, "mean_Å": 2.41}}, "charge_e": null, "moment_μB": 0.0}, "jump_Å": 3.93, "neighbours_left_behind": 9, "other_atoms_that_moved_over_1_Å": [], "band": [[0.0, 0.0], [0.5, 0.44], [1.8, 1.41], [2.3, 1.91], [2.9, 2.04], [3.4, 2.34], [3.8, 2.06], [3.9, 1.82]], "other_bands'_tops_eV": ["2.62 (unfinished)", "2.97 (unfinished)", "3.49 (unfinished)", "3.80 (unfinished)", "3.96 (unfinished)"], "moved_with_spin": false, "rise_in_the_cell's_pressure_from_start_to_top_GPa": 1.37}}, {"cell": 1, "solution_energy_eV": {"r²SCAN": -0.6, "PBEsol": -0.75, "RPBE": -0.5}, "barrier_eV": {"r²SCAN": 2.24, "PBEsol": 2.38, "RPBE": 2.01}, "top_over_the_element_eV": {"r²SCAN": 1.64, "PBEsol": 1.63, "RPBE": 1.51}, "end_over_start_eV": {"r²SCAN": 1.8, "PBEsol": 1.93, "RPBE": 1.62}, "log10_of_the_hop's_rate_per_s": {"100 °C": {"r²SCAN": -17.4, "PBEsol": -19.2, "RPBE": -14.3, "spread": 4.9}, "400 °C": {"r²SCAN": -3.6, "PBEsol": -4.7, "RPBE": -1.9, "spread": 2.8}}, "in_r²SCAN": {"start's_distance_from_the_void_Å": 1.0, "at_the_start": {"neighbours": {"N": {"count": 4, "shortest_Å": 1.72, "mean_Å": 1.76}, "Nb": {"count": 6, "shortest_Å": 2.48, "mean_Å": 2.68}}, "charge_e": null, "moment_μB": 0.0}, "host_atoms_displaced_over_1_Å_at_the_start": {}, "rise_in_the_cell's_pressure_on_insertion_GPa": 0.78, "estimated_change_at_a_relaxed_volume_eV": {"solution_energy": -0.01, "barrier": -0.13}, "at_the_top": {"neighbours": {"N": {"count": 1, "shortest_Å": 1.55, "mean_Å": 1.55}, "Nb": {"count": 5, "shortest_Å": 2.34, "mean_Å": 2.52}}, "charge_e": null, "moment_μB": 0.0, "atoms_near": "N 0.12 -1.54 -0.18; Nb 0.38 1.35 1.88; Nb 1.62 1.56 -1.13; Nb 0.61 -1.18 -2.16; Nb 0.56 -1.74 1.84; Nb -1.93 -1.76 -0.10; N 2.08 -0.30 1.77; N 0.28 0.87 -2.69; N -1.62 -1.27 1.97; N -1.33 2.44 1.04; N -1.50 -1.12 -2.34; Nb -2.51 0.77 1.70; N 1.82 2.62 0.75; N 2.50 -2.16 -0.97; N -2.37 1.57 -1.99; N -3.55 -0.35 0.17"}, "moving_most_across_the_top": "the guest", "at_the_end": {"neighbours": {"N": {"count": 2, "shortest_Å": 1.6, "mean_Å": 1.67}, "Nb": {"count": 5, "shortest_Å": 2.39, "mean_Å": 2.53}}, "charge_e": null, "moment_μB": 0.0}, "jump_Å": 2.71, "neighbours_left_behind": 7, "other_atoms_that_moved_over_1_Å": ["N 1.5"], "band": [[0.0, 0.0], [0.6, 0.25], [0.11], [0.5], [1.2, 1.63], [1.5, 2.2], [1.6, 2.27], [1.8, 2.28], [2.1, 2.24], [2.5, 2.02], [2.7, 1.88]], "other_bands'_tops_eV": ["2.29", "2.62 (unfinished)", "4.06 (unfinished)", "4.24 (unfinished)"], "moved_with_spin": false, "rise_in_the_cell's_pressure_from_start_to_top_GPa": 2.01}}, {"cell": 2, "solution_energy_eV": {"r²SCAN": -0.4, "PBEsol": -0.51}, "barrier_eV": {"r²SCAN": 0.82, "PBEsol": 0.81, "RPBE": 0.54}, "top_over_the_element_eV": {"r²SCAN": 0.41, "PBEsol": 0.3, "RPBE": 0.39}, "end_over_start_eV": {"r²SCAN": 0.71, "PBEsol": 0.72, "RPBE": 0.45}, "log10_of_the_hop's_rate_per_s": {"100 °C": {"r²SCAN": 1.8, "PBEsol": 1.9, "RPBE": 5.6, "spread": 3.8}, "400 °C": {"r²SCAN": 7.0, "PBEsol": 7.1, "RPBE": 9.1, "spread": 2.1}}, "in_r²SCAN": {"at_the_start": {"neighbours": {"N": {"count": 3, "shortest_Å": 1.66, "mean_Å": 1.68}, "Nb": {"count": 6, "shortest_Å": 2.52, "mean_Å": 2.84}}, "charge_e": null, "moment_μB": 0.0}, "host_atoms_displaced_over_1_Å_at_the_start": {}, "rise_in_the_cell's_pressure_on_insertion_GPa": -0.05, "estimated_change_at_a_relaxed_volume_eV": {"solution_energy": 0.0, "barrier": -0.02}, "at_the_top": {"neighbours": {"N": {"count": 2, "shortest_Å": 1.62, "mean_Å": 1.69}, "Nb": {"count": 6, "shortest_Å": 2.41, "mean_Å": 2.61}}, "charge_e": null, "moment_μB": 0.0, "atoms_near": "N 0.74 1.37 -0.42; N -1.46 0.02 0.99; N -1.27 -0.92 -1.66; Nb -0.57 -2.05 1.13; Nb -0.94 2.12 0.74; Nb -0.42 1.12 -2.26; Nb 0.56 -1.82 -1.72; N 1.03 -0.87 2.24; Nb 2.25 -1.50 0.73; Nb 2.51 0.60 -1.24; Nb -2.92 0.05 -0.89; N 0.90 -3.04 -0.12; Nb -0.84 0.04 3.10; N 1.34 -0.22 -2.95; N 0.11 1.85 2.68; N -0.88 3.29 -0.96"}, "moving_most_across_the_top": "the guest", "at_the_end": {"neighbours": {"N": {"count": 3, "shortest_Å": 1.72, "mean_Å": 1.73}, "Nb": {"count": 6, "shortest_Å": 2.42, "mean_Å": 2.6}}, "charge_e": null, "moment_μB": 0.0}, "jump_Å": 2.31, "neighbours_left_behind": 6, "other_atoms_that_moved_over_1_Å": [], "band": [[0.0, 0.0], [0.1, 0.17], [0.7, 0.82], [1.2, 0.86], [1.6, 0.89], [1.9], [2.3, 0.83]], "other_bands'_tops_eV": ["0.97", "0.97", "1.07", "1.20 (unfinished)", "1.20 (unfinished)"], "moved_with_spin": false, "rise_in_the_cell's_pressure_from_start_to_top_GPa": 1.21}}, {"cell": 2, "doubts": ["Some of these results are doubtful; see the notes after them."], "solution_energy_eV": {"PBEsol": -0.12, "RPBE": 0.2}, "barrier_eV": {"PBEsol": 1.19, "RPBE": 1.08}, "top_over_the_element_eV": {"PBEsol": 1.07, "RPBE": 1.28}, "end_over_start_eV": {"PBEsol": 0.41, "RPBE": 0.25}, "log10_of_the_hop's_rate_per_s": {"100 °C": {"r²SCAN": -4.0, "PBEsol": -3.2, "RPBE": -1.7, "spread": 2.3}, "400 °C": {"r²SCAN": 3.8, "PBEsol": 4.2, "RPBE": 5.1, "spread": 1.3}}, "host_settled_by_eV": {"r²SCAN": 0.34}, "in_r²SCAN": {"start's_distance_from_the_void_Å": 0.4, "at_the_start": {"neighbours": {"N": {"count": 3, "shortest_Å": 1.82, "mean_Å": 1.84}, "Nb": {"count": 8, "shortest_Å": 2.57, "mean_Å": 2.71}}, "charge_e": null, "moment_μB": 0.0, "atoms_near": "N -0.71 -0.28 -1.65; N -1.59 -0.05 0.94; N 1.70 0.17 -0.72; Nb -0.38 1.48 2.07; Nb -2.21 1.09 -0.75; Nb 1.03 -1.56 -1.78; Nb 0.60 1.42 -2.17; Nb 2.23 -1.15 0.90; Nb -1.91 -1.83 -0.65; Nb -0.96 -1.38 2.43; Nb 2.39 1.71 0.55; N 1.05 -2.03 2.48; N -1.29 2.75 -1.64; N 1.97 -2.87 -0.23; N -1.28 -3.09 1.03; Nb -0.20 3.52 0.08; N 1.09 2.96 1.66"}, "host_atoms_displaced_over_1_Å_at_the_start": {}, "rise_in_the_cell's_pressure_on_insertion_GPa": 0.3, "estimated_change_at_a_relaxed_volume_eV": {"solution_energy": -0.01, "barrier": 0.0}, "at_the_top": {"neighbours": {"N": {"count": 2, "shortest_Å": 1.68, "mean_Å": 1.7}, "Nb": {"count": 6, "shortest_Å": 2.33, "mean_Å": 2.65}}, "charge_e": null, "moment_μB": 0.0, "atoms_near": "N -1.31 1.03 0.24; N 0.87 -0.46 1.40; N -1.14 -1.85 0.26; Nb -1.24 -0.31 1.94; Nb 2.42 0.09 -0.07; Nb -1.91 -0.53 -1.44; Nb 0.96 -0.24 -2.52; N 1.71 1.48 -1.51; N 1.94 -1.62 -1.07; N -0.86 1.04 -2.54; Nb 1.12 -2.62 0.75; Nb -0.41 2.72 1.26; Nb -2.02 2.37 -1.27; Nb 1.74 0.89 2.80"}, "moving_most_across_the_top": "the guest", "at_the_end": {"neighbours": {"N": {"count": 2, "shortest_Å": 1.59, "mean_Å": 1.61}, "Nb": {"count": 7, "shortest_Å": 2.35, "mean_Å": 2.64}}, "charge_e": null, "moment_μB": 0.0}, "jump_Å": 2.61, "neighbours_left_behind": 7, "other_atoms_that_moved_over_1_Å": [], "band": [[0.0, 0.0], [0.4, 0.34], [0.9, 0.91], [0.8, 0.94], [1.0, 1.01], [1.5], [1.9, 0.98], [2.3, 0.55], [2.4, 0.33], [2.6, 0.27]], "other_bands'_tops_eV": ["1.10", "1.68 (unfinished)", "1.72 (unfinished)", "1.74 (unfinished)", "1.85 (unfinished)", "1.94 (unfinished)"], "moved_with_spin": false, "rise_in_the_cell's_pressure_from_start_to_top_GPa": 0.07}, "notes_on_the_results": {"doubts": ["The host settled by 0.3 eV around this guest, so its cell is no longer quite the one that other guests met."]}}, {"cell": 3, "doubts": ["Some of these results are doubtful; see the notes after them."], "end_over_start_eV": {"PBEsol": 0.58, "RPBE": 0.8}, "log10_of_the_hop's_rate_per_s": {"100 °C": {"r²SCAN": -3.5, "PBEsol": 0.0, "RPBE": -3.5, "spread": 3.5}, "400 °C": {"r²SCAN": 4.0, "PBEsol": 6.0, "RPBE": 4.1, "spread": 2.0}}, "in_r²SCAN": {"start's_distance_from_the_void_Å": 1.6, "at_the_start": {"neighbours": {"N": {"count": 3, "shortest_Å": 1.63, "mean_Å": 1.65}, "Nb": {"count": 3, "shortest_Å": 2.67, "mean_Å": 2.89}}, "charge_e": null, "moment_μB": 0.0, "atoms_near": "N -0.03 1.24 1.05; N 0.28 0.30 -1.60; N -0.14 -1.59 0.48; Nb 1.58 -1.53 -1.51; N 2.72 -1.11 0.45; Nb -1.54 2.46 0.76; Nb 1.06 2.24 -1.72; N 2.42 1.84 -0.39; N -0.96 2.81 -1.16; N -0.38 -1.94 -2.53; Nb -1.99 -0.55 -2.49; Nb -0.82 -3.03 -0.80; Nb 2.01 2.05 1.58; Nb -1.26 -2.10 2.19; Nb 1.60 -2.82 1.00; N -2.73 -1.82 -1.02; N 1.73 0.30 2.97; Nb -0.09 1.35 3.24"}, "host_atoms_displaced_over_1_Å_at_the_start": {"N": 2, "Nb": 1}, "rise_in_the_cell's_pressure_on_insertion_GPa": 1.87, "estimated_change_at_a_relaxed_volume_eV": {"solution_energy": -0.07, "barrier": 0.06}, "at_the_top": {"neighbours": {"N": {"count": 3, "shortest_Å": 1.63, "mean_Å": 1.65}, "Nb": {"count": 5, "shortest_Å": 2.61, "mean_Å": 2.8}}, "charge_e": null, "moment_μB": 0.0, "atoms_near": "N -1.08 1.18 -0.33; N 1.08 -0.96 -0.80; N 0.19 -0.16 1.65; Nb -1.66 1.13 1.66; N -1.63 -1.82 -1.19; Nb 2.17 -0.97 1.31; Nb 0.61 2.69 0.10; N 0.97 2.01 -1.80; Nb -0.13 -1.27 -2.64; Nb 0.12 -2.94 -0.50; Nb 2.44 0.46 -1.78; Nb -0.80 -1.60 2.66; Nb 1.49 1.37 2.67; Nb -2.68 -2.08 0.49; N -2.73 -0.63 2.02; N -0.26 2.53 2.39; N 3.53 -0.31 -0.08; N -1.10 -3.16 1.29"}, "moving_most_across_the_top": "N, 5.2 Å from the guest", "at_the_end": {"neighbours": {"N": {"count": 3, "shortest_Å": 1.65, "mean_Å": 1.66}, "Nb": {"count": 4, "shortest_Å": 2.67, "mean_Å": 2.79}}, "charge_e": null, "moment_μB": 0.0}, "jump_Å": 2.05, "neighbours_left_behind": 4, "other_atoms_that_moved_over_1_Å": [], "band": [[0.0, 0.0], [0.5, 0.56], [0.79], [1.5, 0.78], [1.5, 0.76], [1.6, 0.74], [1.7, 0.92], [2.0, 0.91], [2.1, 1.13], [2.1, 0.76], [2.0, 0.6]], "other_bands'_tops_eV": ["1.82 (unfinished)", "2.52 (unfinished)", "2.89 (unfinished)"], "proposed_paths_that_gave_no_band": 2, "moved_with_spin": false, "rise_in_the_cell's_pressure_from_start_to_top_GPa": -1.38}, "notes_on_the_results": {"doubts": ["The motion across the top is chiefly that of other atoms, so the barrier of the hopping atom's own step may differ."]}}, {"cell": 3, "solution_energy_eV": {"r²SCAN": -0.61, "PBEsol": -0.51, "RPBE": -0.43}, "barrier_eV": {"r²SCAN": 0.94, "PBEsol": 0.7, "RPBE": 0.84}, "top_over_the_element_eV": {"PBEsol": 0.2, "RPBE": 0.41}, "end_over_start_eV": {"r²SCAN": 0.04, "PBEsol": -0.01, "RPBE": -0.01}, "log10_of_the_hop's_rate_per_s": {"100 °C": {"r²SCAN": 0.2, "PBEsol": 3.4, "RPBE": 1.6, "spread": 3.2}, "400 °C": {"r²SCAN": 6.1, "PBEsol": 7.9, "RPBE": 6.9, "spread": 1.8}}, "in_r²SCAN": {"start's_distance_from_the_void_Å": 1.4, "at_the_start": {"neighbours": {"N": {"count": 2, "shortest_Å": 1.65, "mean_Å": 1.66}, "Nb": {"count": 4, "shortest_Å": 2.54, "mean_Å": 2.61}}, "charge_e": null, "moment_μB": 0.0, "atoms_near": "N -1.29 -1.02 -0.01; N -0.05 1.03 -1.32; Nb -0.61 -1.37 2.06; Nb -1.32 -0.60 -2.15; Nb 2.38 -0.64 0.85; Nb 1.01 2.48 -0.27; Nb 1.17 1.31 2.60; N -0.29 2.54 1.84; Nb -3.18 -0.12 0.53; N 3.08 -0.31 -0.94; N -2.86 0.89 -1.39; N 0.32 -1.01 -3.24; Nb -1.67 2.40 -1.98; Nb 1.01 1.29 -3.16; Nb -2.16 -2.82 -0.28; N 2.57 2.28 1.07"}, "host_atoms_displaced_over_1_Å_at_the_start": {"N": 3, "Nb": 1}, "rise_in_the_cell's_pressure_on_insertion_GPa": 1.46, "estimated_change_at_a_relaxed_volume_eV": {"solution_energy": -0.04, "barrier": 0.02}, "at_the_top": {"neighbours": {"N": {"count": 2, "shortest_Å": 1.65, "mean_Å": 1.68}, "Nb": {"count": 3, "shortest_Å": 2.5, "mean_Å": 2.67}}, "charge_e": null, "moment_μB": 0.0}, "moving_most_across_the_top": "N, 2.8 Å from the guest", "at_the_end": {"neighbours": {"N": {"count": 3, "shortest_Å": 1.66, "mean_Å": 1.68}, "Nb": {"count": 6, "shortest_Å": 2.54, "mean_Å": 2.7}}, "charge_e": null, "moment_μB": 0.0}, "jump_Å": 2.13, "neighbours_left_behind": 3, "other_atoms_that_moved_over_1_Å": [], "band": [[0.0, 0.0], [0.3, 0.26], [1.0, 0.75], [1.3, 0.87], [1.4, 0.73], [1.8, 0.39], [2.1, 0.15]], "other_bands'_tops_eV": ["0.89", "1.07", "1.07", "1.07", "1.37 (unfinished)", "1.40 (unfinished)"], "moved_with_spin": false, "rise_in_the_cell's_pressure_from_start_to_top_GPa": -0.36}}], "run_times": ["a search for paths on the learned potential PET-MAD-S 1.6 (113 atoms): 2,491 s on 16 vCPUs (AMD EPYC).", "r²SCAN relaxations and elastic bands in our DFT code, for a guest in a void, 21 runs (113 atoms): 37 to 102 s each on one H100.", "searches for saddles and their ends with a learned potential, and not DFT, 9 runs (113 atoms): 30 to 103 s each on one shared H100.", "searches for lower electronic states, and single points in r²SCAN, PBEsol and RPBE, in our DFT code, 7 runs (112 to 113 atoms): 30 to 80 s each on one H100.", "a search for paths on the learned potential PET-MAD-S 1.6, 5 runs (113 atoms): 691 to 3,950 s each on 4 vCPUs (AMD EPYC 9755, Intel Xeon).", "r²SCAN relaxation of an element's crystal in our DFT code (2 atoms): 7 s on 8 vCPUs (AMD EPYC).", "PBEsol relaxation of an element's crystal in our DFT code (2 atoms): 6 s on 8 vCPUs (AMD EPYC).", "RPBE relaxation of an element's crystal in our DFT code (2 atoms): 6 s on 8 vCPUs (AMD EPYC).", "searches for lower electronic states, and single points in r²SCAN, PBEsol and RPBE, in our DFT code, 3 runs (112 atoms): 28 to 33 s each on one H200."]}